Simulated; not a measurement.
{"material": "amorphous SiO₂/largely crystalline HfO₂ with an oxide layer of 75% Ga and 25% Mo", "family": "dipole layers between amorphous silica and largely crystalline hafnia", "design": {"dopant": "Mo", "codopant": "Ga", "share": 75}, "added_cations_1e14_per_cm2": {"Ga": 5.44, "Mo": 1.81}, "method": "Learned potentials made this structure. NEP89 quenched the two films, and PET-MAD relaxed them, and then, with every mass set to 25 u, melted the middle of the stack at 5000 K, held it at 3200 K for 4.5 ps, cooled it to 1400 K in 9 ps and then to 100 K, and relaxed it. r²SCAN at 500 eV (PAW, Γ point, dipole correction) then relaxed it for up to 12 steps, towards 0.12 eV/Å. Atoms tagged 0 stayed where the potentials put them, and those tagged 2 moved as one body. The undoped stacks' and crystalline oxides' values were calculated beforehand in the DFT code, with the same PAW files. A threshold shift is the vacuum step of a blank, which is the same stack with a layer of HfO₂, less this stack's.", "check_against_measurements": "This method missed its check: for six elements, differences between mean shifts were 0.32 V off, where 0.25 was allowed and predicting no change gives 0.44. That supports a large change's direction, and not its size. The other quantities are unchecked. No measured shift was compared for Ga. No measured shift was compared for Mo.", "limits": "There is no silicon channel, gate metal or fixed charge, and the layer was put at the interface by hand. The potentials have no explicit long-range electrostatics. PET-MAD's energies favour large dipoles more than r²SCAN's do, so it probably exaggerates differences between layers. The slab's free faces can set its gap. The melt's height is fixed by an assumed volume for each oxide, which the added thickness mostly repeats.", "note": "This is one small glass. Its step scatters from glass to glass by 0.6 to 1.2 V, depending on the layer, so only the mean of many is a prediction. A state's shares are as the DFT code divides it among the atoms, and another division would give other shares.", "zero_of_the_shifts": "The blank only adds HfO₂ to HfO₂, which should shift nothing, yet its vacuum step lies 0.26 ± 0.05 V from that of the stack with no layer, for an unknown cause. So the zero of these shifts is unsure by about that much, and those from the blank were mostly more negative than the measured ones.", "threshold_shift_of_all_cells_V": {"mean": 0.204, "standard_error": 0.068, "cells": 126, "mean_from_the_stack_with_no_layer": 0.467}, "r2SCAN": {"vacuum_step_hafnia_less_silica_eV": -2.929, "slab_gap_eV": 1.681, "highest_filled_state_shares": {"O": 0.95, "Si": 0.03, "Hf": 0.0, "Ga": 0.02, "Mo": 0.0}, "lowest_empty_state_shares": {"O": 0.41, "Si": 0.0, "Hf": 0.05, "Ga": 0.0, "Mo": 0.54}, "threshold_shift_V": 1.922, "largest_force_left_eV_per_angstrom": 0.117, "dopants": {"Ga": {"effective_coordination_number": 3.88, "oxygen_bond_angstrom": 1.853, "share_of_its_oxygens_on_Si": 0.75, "share_of_its_oxygens_on_Hf": 0.35}, "Mo": {"effective_coordination_number": 3.88, "oxygen_bond_angstrom": 1.775, "share_of_its_oxygens_on_Si": 0.0, "share_of_its_oxygens_on_Hf": 0.78}}, "Si_O_Si_bridges": 35, "oxygens_on_one_Si": 26, "O_O_bonds": 0}, "structure_from_the_learned_potentials": {"cell_angstrom": [10.5, 10.5, 29.0], "elements": "O Si O Si O O O O O O Si O Si O O O O Si O Si O O O Si O O Si O O O O Si Si Si O O Si O Si O O O O O O O Si Si Si O Si O Si Si O Si O O O O Si O Si Si O O O O O O Si O O Hf O O Hf Hf Hf Hf O Hf O O Hf O Hf Hf Hf Hf O Hf O O O Hf O O Hf Hf O O O O O O O O O O O Hf Hf O O O O O Hf O Hf Hf O Hf Hf O O O Hf O O O O O O O Hf O O O O O O O Ga O Mo O Mo O O Ga O O Ga O O Ga O Ga O O O O Ga O O", "tags": "01110011101001001010010001100110000011100011000111010000011110111111101121121222211212222111122112211222212212121121222121121112222112111112121111111111111111111111111", "positions_angstrom": [[3.092, 1.121, 7.512], [8.228, 9.435, 13.913], [3.972, 6.439, 17.556], [2.033, 8.178, 12.388], [2.183, 6.984, 5.72], [3.866, 6.94, 7.761], [1.955, 2.149, 9.603], [9.982, 8.288, 9.537], [5.676, 0.249, 11.125], [9.058, 6.115, 8.43], [0.189, 9.509, 10.315], [5.565, 9.463, 7.353], [1.804, 0.98, 8.477], [0.286, 5.858, 10.427], [3.583, 2.873, 5.698], [0.832, 9.074, 6.359], [9.812, 3.152, 10.02], [8.568, 6.41, 6.919], [1.433, 10.181, 9.483], [7.041, 9.083, 7.915], [3.903, 4.361, 7.995], [1.841, 8.501, 13.989], [1.005, 6.893, 8.032], [4.42, 4.039, 6.48], [9.868, 6.897, 6.03], [5.329, 5.875, 9.673], [6.527, 9.596, 16.481], [9.535, 0.22, 5.351], [8.294, 2.97, 7.98], [7.036, 4.119, 13.954], [0.726, 8.874, 11.701], [8.001, 0.454, 5.884], [0.483, 0.132, 6.086], [3.167, 1.306, 5.906], [6.786, 10.088, 5.146], [8.024, 4.979, 6.297], [0.393, 1.336, 17.534], [6.346, 6.103, 12.071], [6.136, 5.074, 10.826], [7.524, 7.674, 7.161], [7.779, 2.079, 5.705], [0.487, 0.898, 7.532], [7.11, 8.893, 9.481], [1.98, 3.956, 11.551], [7.997, 10.326, 7.413], [5.934, 3.531, 6.687], [3.774, 6.914, 6.117], [8.272, 3.275, 9.574], [2.128, 2.349, 11.227], [9.406, 0.018, 10.672], [7.532, 3.424, 6.629], [5.337, 3.731, 11.263], [3.947, 5.738, 8.868], [5.308, 9.598, 5.756], [4.627, 8.132, 5.405], [0.841, 7.464, 6.508], [4.285, 0.281, 5.339], [7.573, 1.999, 10.399], [3.349, 8.846, 11.788], [9.107, 2.601, 12.813], [7.724, 2.676, 13.7], [4.343, 5.45, 5.652], [10.341, 6.752, 9.162], [5.209, 6.811, 16.588], [7.528, 4.604, 10.105], [1.986, 6.552, 12.264], [3.464, 1.605, 11.749], [2.758, 5.815, 9.894], [9.12, 8.278, 14.734], [1.712, 0.873, 5.274], [1.739, 5.481, 11.069], [6.676, 1.654, 13.124], [3.829, 3.11, 21.848], [5.85, 2.308, 17.767], [9.542, 5.156, 16.643], [9.029, 8.356, 23.802], [0.07, 1.749, 14.138], [10.326, 3.105, 23.43], [2.415, 8.357, 22.329], [5.078, 3.105, 23.432], [6.55, 10.105, 22.04], [7.583, 4.218, 16.042], [10.344, 0.788, 16.115], [9.078, 6.604, 21.844], [8.988, 9.902, 19.742], [9.029, 1.358, 23.802], [10.326, 6.604, 23.43], [10.327, 10.104, 23.431], [7.663, 1.355, 22.327], [8.664, 7.269, 16.589], [1.472, 6.878, 18.747], [2.442, 3.176, 19.008], [10.494, 8.59, 19.958], [9.078, 10.104, 21.845], [3.78, 8.358, 23.806], [7.04, 6.655, 19.445], [7.769, 8.968, 17.392], [3.78, 4.862, 23.806], [2.414, 4.858, 22.331], [3.458, 6.623, 19.492], [6.651, 6.293, 17.401], [0.97, 4.855, 23.852], [3.78, 1.358, 23.805], [9.029, 4.857, 23.803], [1.301, 6.607, 22.041], [7.606, 4.879, 20.223], [9.08, 3.106, 21.844], [6.223, 8.354, 23.85], [4.29, 3.05, 18.684], [6.551, 3.105, 22.041], [1.586, 0.518, 14.342], [5.077, 10.104, 23.431], [0.359, 9.374, 15.144], [7.09, 9.814, 14.982], [6.222, 1.355, 23.853], [2.783, 8.554, 20.177], [1.3, 3.106, 22.043], [1.301, 10.107, 22.042], [7.664, 4.855, 22.327], [1.934, 1.764, 17.608], [2.413, 1.357, 22.331], [10.39, 6.483, 19.964], [1.895, 4.447, 17.503], [7.663, 8.356, 22.327], [1.374, 8.846, 18.247], [10.419, 4.532, 19.92], [7.719, 8.436, 20.231], [3.829, 10.106, 21.847], [5.077, 6.604, 23.43], [6.55, 6.605, 22.04], [3.829, 6.608, 21.846], [1.33, 6.17, 15.386], [2.679, 4.895, 20.186], [0.971, 8.356, 23.854], [8.962, 6.718, 18.613], [10.11, 2.57, 18.197], [8.881, 3.255, 19.628], [5.267, 7.364, 19.658], [10.433, 8.27, 16.89], [0.971, 1.355, 23.854], [5.353, 0.528, 19.679], [6.222, 4.854, 23.852], [2.056, 9.372, 16.356], [4.476, 10.292, 14.009], [5.96, 2.059, 11.445], [0.828, 1.706, 12.053], [0.784, 4.796, 16.163], [7.681, 9.038, 12.489], [3.785, 10.389, 19.863], [5.108, 6.205, 15.099], [5.37, 8.444, 16.484], [4.173, 10.412, 12.202], [3.352, 9.876, 18.266], [6.013, 0.486, 17.063], [9.629, 1.797, 11.181], [7.769, 6.129, 15.14], [7.56, 3.319, 18.041], [3.028, 9.899, 14.867], [8.483, 2.579, 15.18], [6.395, 5.89, 13.829], [5.789, 3.416, 16.221], [0.134, 0.048, 18.549], [9.472, 0.016, 13.843], [2.62, 1.287, 20.171], [7.354, 9.89, 10.921], [8.258, 1.301, 20.094], [0.805, 3.46, 14.976]]}, "structure_after_r2SCAN": {"cell_angstrom": [10.5, 10.5, 29.0], "elements": "O Si O Si O O O O O O Si O Si O O O O Si O Si O O O Si O O Si O O O O Si Si Si O O Si O Si O O O O O O O Si Si Si O Si O Si Si O Si O O O O Si O Si Si O O O O O O Si O O Hf O O Hf Hf Hf Hf O Hf O O Hf O Hf Hf Hf Hf O Hf O O O Hf O O Hf Hf O O O O O O O O O O O Hf Hf O O O O O Hf O Hf Hf O Hf Hf O O O Hf O O O O O O O Hf O O O O O O O Ga O Mo O Mo O O Ga O O Ga O O Ga O Ga O O O O Ga O O", "tags": "01110011101001001010010001100110000011100011000111010000011110111111101121121222211212222111122112211222212212121121222121121112222112111112121111111111111111111111111", "positions_angstrom": [[3.092, 1.121, 7.512], [8.461, 9.472, 13.9], [4.267, 6.468, 17.54], [2.152, 8.178, 12.342], [2.183, 6.984, 5.72], [3.866, 6.94, 7.761], [1.976, 2.162, 9.582], [10.014, 8.276, 9.58], [5.854, 0.28, 11.146], [9.058, 6.115, 8.43], [0.252, 9.497, 10.323], [5.565, 9.463, 7.353], [1.804, 0.98, 8.477], [0.296, 5.851, 10.439], [3.583, 2.873, 5.698], [0.832, 9.074, 6.359], [9.904, 3.205, 9.97], [8.568, 6.41, 6.919], [1.471, 10.18, 9.479], [7.041, 9.083, 7.915], [3.903, 4.361, 7.995], [2.035, 8.524, 13.952], [1.005, 6.893, 8.032], [4.42, 4.039, 6.48], [9.868, 6.897, 6.03], [5.328, 5.85, 9.689], [6.87, 9.637, 16.533], [9.535, 0.22, 5.351], [8.294, 2.97, 7.98], [7.312, 4.206, 13.937], [0.829, 8.89, 11.707], [8.001, 0.454, 5.884], [0.483, 0.132, 6.086], [3.167, 1.306, 5.906], [6.786, 10.088, 5.146], [8.024, 4.979, 6.297], [0.694, 1.336, 17.5], [6.458, 6.15, 12.04], [6.202, 5.095, 10.824], [7.524, 7.674, 7.161], [7.779, 2.079, 5.705], [0.487, 0.898, 7.532], [7.138, 8.898, 9.487], [2.046, 3.954, 11.542], [7.997, 10.326, 7.413], [5.934, 3.531, 6.687], [3.774, 6.914, 6.117], [8.355, 3.318, 9.556], [2.228, 2.354, 11.186], [9.484, 0.026, 10.683], [7.532, 3.424, 6.629], [5.458, 3.746, 11.332], [3.947, 5.738, 8.868], [5.308, 9.598, 5.756], [4.627, 8.132, 5.405], [0.841, 7.464, 6.508], [4.285, 0.281, 5.339], [7.723, 2.047, 10.442], [3.465, 8.835, 11.718], [9.303, 2.657, 12.779], [7.946, 2.738, 13.688], [4.343, 5.45, 5.652], [10.349, 6.742, 9.164], [5.52, 6.85, 16.596], [7.585, 4.633, 10.086], [2.044, 6.556, 12.247], [3.568, 1.603, 11.681], [2.755, 5.829, 9.882], [9.376, 8.329, 14.717], [1.712, 0.873, 5.274], [1.758, 5.478, 11.061], [6.866, 1.725, 13.165], [4.161, 3.073, 21.831], [6.176, 2.369, 17.734], [9.871, 5.223, 16.538], [9.362, 8.319, 23.786], [0.289, 1.799, 14.068], [10.658, 3.068, 23.414], [2.747, 8.321, 22.313], [5.41, 3.069, 23.415], [6.882, 10.069, 22.023], [7.861, 4.303, 16.002], [10.606, 0.829, 16.088], [9.411, 6.568, 21.828], [9.274, 9.863, 19.671], [9.361, 1.321, 23.785], [10.658, 6.568, 23.413], [10.66, 10.068, 23.414], [7.995, 1.319, 22.31], [8.971, 7.295, 16.556], [1.782, 6.882, 18.716], [2.75, 3.133, 18.995], [10.79, 8.576, 19.926], [9.41, 10.068, 21.828], [4.112, 8.322, 23.789], [7.358, 6.614, 19.435], [8.138, 9.036, 17.444], [4.112, 4.825, 23.79], [2.746, 4.822, 22.314], [3.756, 6.586, 19.461], [6.956, 6.29, 17.396], [1.302, 4.819, 23.836], [4.112, 1.322, 23.788], [9.362, 4.82, 23.786], [1.633, 6.571, 22.025], [7.911, 4.843, 20.216], [9.412, 3.069, 21.827], [6.555, 8.318, 23.834], [4.605, 3.054, 18.682], [6.884, 3.068, 22.025], [1.809, 0.563, 14.283], [5.41, 10.068, 23.415], [0.603, 9.431, 15.1], [7.366, 9.845, 15.017], [6.554, 1.318, 23.836], [3.123, 8.52, 20.161], [1.633, 3.069, 22.026], [1.633, 10.071, 22.026], [7.996, 4.819, 22.31], [2.242, 1.739, 17.603], [2.745, 1.32, 22.314], [10.716, 6.473, 19.925], [2.167, 4.423, 17.512], [7.995, 8.319, 22.31], [1.674, 8.848, 18.168], [10.705, 4.521, 19.937], [8.025, 8.396, 20.222], [4.161, 10.07, 21.83], [5.409, 6.568, 23.414], [6.882, 6.568, 22.023], [4.162, 6.572, 21.83], [1.782, 6.155, 15.366], [2.974, 4.864, 20.17], [1.304, 8.319, 23.838], [9.276, 6.704, 18.586], [10.422, 2.563, 18.191], [9.19, 3.232, 19.606], [5.579, 7.263, 19.666], [10.754, 8.244, 16.832], [1.304, 1.318, 23.838], [5.665, 0.437, 19.662], [6.554, 4.818, 23.836], [2.328, 9.451, 16.308], [4.697, 10.291, 13.899], [6.125, 2.088, 11.481], [0.941, 1.69, 12.008], [1.128, 4.816, 16.121], [7.861, 9.065, 12.503], [4.088, 10.337, 19.839], [5.399, 6.26, 15.112], [5.732, 8.475, 16.566], [4.298, 10.407, 12.1], [3.652, 9.842, 18.234], [6.358, 0.528, 17.107], [9.73, 1.834, 11.122], [8.018, 6.223, 15.111], [7.882, 3.376, 18.005], [3.251, 9.946, 14.772], [8.73, 2.641, 15.161], [6.626, 5.952, 13.786], [6.079, 3.466, 16.199], [0.428, 0.027, 18.496], [9.69, 0.061, 13.828], [2.933, 1.246, 20.153], [7.506, 9.883, 10.909], [8.568, 1.271, 20.072], [1.103, 3.464, 14.954]]}, "run_times": ["melt and quench of 2 cells with the learned potential PET-MAD, 64 runs (167 atoms): 2,276 to 6,122 s each on 4 vCPUs (AMD EPYC, Intel Xeon).", "r²SCAN relaxation, 128 runs (167 atoms): 87 to 890 s each on 16 vCPUs (AMD EPYC, Intel Xeon).", "HSE06 single point, 4 runs (167 atoms): 673 to 1,024 s each on 16 vCPUs (AMD EPYC, Intel Xeon)."]}